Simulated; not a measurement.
{"formula": "Al3Sn(BO3)4", "space_group": "R32", "property": "a calculation that gave no result", "of": {"calculation": "the phonons' Boltzmann equation", "settings": {"functional": "r2SCAN", "temperature": 300, "grain": 100}}, "method": {"name": "the phonons' Boltzmann equation, for the crystal as relaxed in r²SCAN", "program": "dft"}, "notes": ["The remaining notes are on the crystal's structure and ground state.", "r²SCAN can choose the wrong magnetic order, or give one to a crystal that really has none."], "caution": "The crystal's structure or ground state is in some doubt; see the notes after the results.", "structure": {"cell": {"a": 9.305, "c": 7.185}, "sites": [["Al", "9d", 0.5569, 0, 0], ["Sn", "3a", 0, 0, 0], ["B", "3b", 0, 0, 0.5], ["B", "9e", 0.4446, 0, 0.5], ["O", "9e", 0.5918, 0, 0.5], ["O", "9e", 0.8515, 0, 0.5], ["O", "18f", 0.0335, 0.2185, 0.1867]], "relaxed_in": "r²SCAN", "starting_structure": "a calculated one from the Alexandria database"}, "ground_state": {"method": "r²SCAN", "program": "dft", "energy_above_hull_meV_per_atom": 56, "magnetic_order": "antiferromagnetic"}, "notes_on_the_results": {"notes": ["The conductivity isn't settled, since in 1 of the first 2 pairs of displaced supercells the electrons settled with other magnetic moments than the crystal's at rest.", "The remaining notes are on the crystal's structure and ground state.", "In r²SCAN, a gap as narrow as this crystal's is often half the real one, or less.", "By the formula's charges, its Sn has a partly filled s shell, so in the real crystal those ions may split into two valences, and have no moments. In our tests the lowest forms of BaBiO₃, SrBiO₃ and BiO₂ had two Bi sites and no moments."]}, "run_times": {"this_calculation": ["Drawing of randomly displaced supercells: 6 s on 4 vCPUs (AMD EPYC).", "r²SCAN single point, 4 runs (spin-polarised): from 2.7 min (240 atoms, 9 k-points) to 13 min (400 atoms, 6 k-points) on 16 vCPUs (Intel Xeon), summing to 30 min.", "Together these used 8.1 vCPU-hours."]}}